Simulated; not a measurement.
{"formula": "Rb3Sm2TbTe6", "space_group": "C2/m", "property": "effective masses", "method": {"name": "r²SCAN+rVV10 without spin–orbit coupling or phonons, as the bare bands' conductivity masses, averaged over each edge's carriers at 300 K", "program": "Our DFT code and BoltzTraP2 26.3.1", "known_error": "We have no test with 4f electrons in the core, and in our tests against HSE06 with spin–orbit coupling, r²SCAN's mean masses were 8% off for the electrons of 12 semiconductors and 13% off for the holes of nine, which were mostly too light."}, "notes": ["A carrier's mass is the harmonic mean over directions.", "The distance to the next band is the least at one k-point, among the states within 0.1 eV of the edge.", "Spin–orbit coupling on its heavy atoms can change the masses markedly.", "Real 4f levels, which are left out, can lie within the gap, and then take the place of a band edge.", "Spin–orbit coupling splits a degenerate valence top, and can make the holes' density-of-states mass lighter.", "Coordinates of k are in the reciprocal axes of the conventional cell.", "The remaining notes are on the crystal's structure and ground state.", "Sm and Tb are calculated as trivalent, with their 4f electrons held in the core, so those moments and levels are left out. Their PAW files are pslibrary's, regenerated with an added f projector that was set by agreement with VASP.", "Sm's empty 4f level may really lie below the conduction band, and narrow the gap.", "The gap in r²SCAN+rVV10 is typically 20 to 30% too narrow, by our tests.", "With spin–orbit coupling a gap in r²SCAN+rVV10 is usually too narrow, so it needn't be nearer the real one than the gap without.", "The ground state's values with spin–orbit coupling are our DFT code's without it, plus the changes that VASP finds in r²SCAN, since our DFT code can't add it with our PAW files that hold 4f electrons in the core."], "caution": "The crystal's structure or ground state is in some doubt; see the notes after the results.", "structure": {"cell": {"a": 7.854, "b": 13.603, "c": 8.839, "beta": 107.23}, "sites": [["Rb", "2a", 0, 0, 0], ["Rb", "4g", 0, 0.3321, 0], ["Sm", "4h", 0, 0.1665, 0.5], ["Tb", "2d", 0, 0.5, 0.5], ["Te", "4i", 0.2387, 0, 0.7049], ["Te", "8j", 0.2329, 0.3351, 0.7044]], "relaxed_in": "r²SCAN+rVV10", "starting_structure": "a calculated one from the Alexandria database"}, "values": {"electron_mass_mₑ": 0.49, "electron_masses_by_direction_mₑ": {"along a": 0.42, "along b": 0.42, "normal to the ab plane": 0.72}, "electron_density_of_states_mass_mₑ": 1.3, "effective_density_of_conduction_states_at_300_K_per_cm3": 3.8e+19, "conduction_bottom_at": "zone-boundary point k = (0, 1, 0)", "distance_to_the_next_conduction_band_eV": 0.22, "hole_mass_mₑ": 0.53, "hole_masses_by_direction_mₑ": {"along a": 0.38, "along b": 0.38, "normal to the ab plane": 2.4}, "hole_density_of_states_mass_mₑ": 1.0, "effective_density_of_valence_states_at_300_K_per_cm3": 2.7e+19, "valence_top_at": "Γ", "distance_to_the_next_valence_band_eV": 0.0}, "ground_state": {"method": "r²SCAN+rVV10", "program": "our DFT code", "energy_above_hull_meV_per_atom": 0, "magnetic_order_without_4f_moments": "none"}, "notes_on_the_results": {"notes": ["Two bands meet at the valence top, to within 5 meV.", "The remaining notes are on the crystal's structure and ground state.", "The ground state's band edges weren't searched for again with spin–orbit coupling, so its gap with that may be too wide."]}, "run_times": {"this_property": ["Our DFT code, r²SCAN+rVV10 single point with band energies, 6 runs (12 atoms, 3×3×3 k-mesh): from 15 s (bands at 39 k-points) to 55 s (bands at 320 k-points) on 16 vCPUs (Intel Xeon), summing to 3.9 min.", "BoltzTraP2, band interpolation and Boltzmann transport (12 atoms, 6 bands, 799 irreducible k-points): 18 s on 4 vCPUs (Intel Xeon).", "Together these used 63 vCPU-minutes."]}}